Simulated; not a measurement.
{"formula": "Sc8CAs3Te4", "space_group": "R-3m", "property": "optical response and colour of a metal", "method": {"name": "r²SCAN", "program": "dft", "known_error": "In our tests on 21 metals, its reflectance near 633 nm missed the measured one by 4 percentage points in the median, but by 19 to 28 in copper, TiN and AuAl₂, and in an earlier test by 38 in VN."}, "notes": ["The spectrum is that of independent particles, without local fields or spin–orbit coupling. The free electrons' damping isn't calculated, but taken as 0.1 eV. The transitions between bands are smeared by 0.1 eV, and their lifetimes, which would smooth peaks and dips, are left out.", "A reflectance is a flat surface's at normal incidence, and the colour is that of its mirror reflection in daylight. They and ε are means over polarisations. The film is free-standing and has that mean ε, and the sunlight is AM1.5G. The sphere is far smaller than the wavelength, and a value for a range is a mean over photon energy. The dip is the lowest clear local minimum from 390 to 750 nm, and its place is only rough.", "The lowest plasmon is taken as the first energy at which ε₁ rises through zero with an ε₂ under 2, or under 5 if that zero is sharp. The strongest peak of energy loss can lie far higher. Over 8 eV ε₁ often grazes zero, so the plasmon can be many eV wide, and another zero could have counted. Its energy hasn't been tested against measurement."], "values": {"unscreened_plasma_energy_of_free_electrons_eV": 2.99, "least_unscreened_plasma_energy_over_polarisations_eV": 2.15, "polarisation_of_plasmon_and_onset": "across c", "lowest_plasmon_eV": 17.03, "interband_onset_eV": null, "reflectance_percent": {"450 nm": 36, "550 nm": 32, "633 nm": 34, "650 nm": 35}, "permittivity_at_633_nm": {"ε1": 7.8, "ε2": 9.2}, "dip_in_reflectance": {"wavelength_nm": 550, "reflectance_percent": 32}, "interband_ε2": {"0.5 eV": 4.9, "0.75 eV": 3.6, "1 eV": 3.9, "1.25 eV": 5.7, "1.5 eV": 8.6, "2 eV": 9.0, "3 eV": 11, "5 eV": 9.3}, "colour_CIELAB": {"L*": 64, "a*": 3, "b*": -4, "C*": 5}, "sunlight_absorbed_by_an_opaque_piece_percent": 63, "daylight_through_a_10_nm_film_percent": 44, "width_of_hyperbolic_range_eV": 0.09, "absorption_of_a_small_sphere_in_water_um2_per_um3": {"400 to 700 nm": 10, "700 to 1350 nm": 6.1}, "mean_interband_ε2_from_800_to_2500_nm": 5.0}, "structure": {"cell": {"a": 7.8, "c": 19.876}, "sites": [["Sc", "6c", 0, 0, 0.262], ["Sc", "18h", 0.1509, 0.8491, 0.0664], ["C", "3a", 0, 0, 0], ["As", "9e", 0.5, 0, 0], ["Te", "3b", 0, 0, 0.5], ["Te", "9d", 0.5, 0, 0.5]], "relaxed_in": "r²SCAN", "starting_structure": "a calculated one from the Alexandria database"}, "ground_state": {"method": "r²SCAN", "program": "dft", "energy_above_hull_meV_per_atom": 48, "magnetic_order": "none"}, "notes_on_the_results": {"notes": ["The free electrons' plasma energy is 2.99 eV (3.3 across c and 2.2 along c). The plasmon is given for light polarised across c, where the crystal conducts best. That polarisation's ε₁ first rises through zero at 0.96 eV, but with an ε₂ of 6.1 that is too damped to count as a plasmon. The lowest zero that is sharp, or has little loss, is the plasmon at 17.03 eV.", "Up to 8 eV, the mean ε₂ of the transitions between bands has local peaks of 10 at 1.8 eV and 13 at 3.4 eV. For light polarised across c, the ε₂ of the transitions between bands is already over 1 at 0.3 eV, the lowest energy that is looked at, so no onset is given. A clear window, in which it stays under 1 just above the plasmon, is looked for only where the plasmon lies under 5 eV.", "At 633 nm, depending on the polarisation, it reflects 31% across c and 41% along c, a contrast of 9 points by the unrounded values.", "Between 0.5 and 5 eV, a small sphere of it in water absorbs with its most prominent peak at 0.89 eV, where its cross-section for each volume is 9.7 μm² per μm³ and ε is −2.0 + 6.6i for the polarisation that absorbs most. By 5 eV that cross-section has risen further, to 54. The sphere's plasmon needs ε₁ near −3.5 and a small ε₂.", "From 0.67 eV to 0.76 eV the crystal is hyperbolic: ε₁ is negative for one polarisation and positive for another, and in both larger in size than ε₂. The loss matters least at 0.70 eV, where ε is −11 + 7.0i across c and 5.0 + 3.3i along c. Its lower end is set by the positive ε₁, and just beyond it ε is 3.5 + 3.6i along c. Its upper end is set by the negative ε₁, and just beyond it ε is −6.6 + 6.9i across c."]}, "run_times": {"this_property": ["r²SCAN single point with independent-particle optics (16 atoms, 6×6×6 k-mesh, 241 bands, k·p interpolation between the k-points): 2.1 min on 4 vCPUs (AMD EPYC)."]}}